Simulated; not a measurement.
{"formula": "ZrP2O7", "space_group": "Pa-3", "property": "surface energy and band edges", "of": {"face": "(1 0 0)", "termination": "O, with P at 1.43 Å beneath it as cut"}, "method": {"name": "r²SCAN on a slab, with HSE06 for the band edges that are marked so", "program": "dft", "known_error": "In our tests on ten faces, ionisation energies were on average 0.4 eV off in HSE06 and 0.8 in r²SCAN, and up to 1.1 and 1.7 too low (MgO), and seven faces' affinities 0.3 and 0.4 eV off on average, and up to 0.9 and 1.2; the surface energy is untested."}, "notes": ["The band edges are the crystal's own, and leave out the face's states in the gap.", "The cut isn't flat, but goes round some atoms.", "The cut breaks 5.6 Zr–O (2.07 Å) bonds per nm², for the two new faces together.", "The slab is bare and stoichiometric. A learned potential (PET-OMat) chose its cut and starting positions, from which r²SCAN relaxed it, with its middle held. A reconstruction may have been missed.", "The remaining notes are on the crystal's structure and ground state.", "A real form can lie above another if it is made at high pressure or temperature. DFT can also misrank two forms, as r²SCAN puts rutile above anatase, and hcp Co above bcc.", "The gap in r²SCAN is typically 20 to 30% too narrow, by our tests."], "structure": {"cell": {"a": 8.469}, "sites": [["Zr", "4a", 0, 0, 0], ["P", "8c", 0.3928, 0.3928, 0.3928], ["O", "4b", 0.5, 0.5, 0.5], ["O", "24d", 0.0572, 0.7241, 0.4217]], "relaxed_in": "r²SCAN", "starting_structure": "a calculated one from the Materials Project", "slab": {"atoms": 120, "thickness_A": 25.4, "surface_cell": {"a": 8.47, "b": 8.47, "gamma": 90.0}}}, "values": {"surface_energy_J_per_m2": 0.85, "ionisation_energy_eV": 9.87, "electron_affinity_eV": 4.56, "ionisation_energy_hse06_eV": 10.76, "electron_affinity_hse06_eV": 4.26, "gap_at_face_eV": 3.95, "filled_surface_states_above_valence_top_eV": 1.36, "tensile_surface_stress_averaged_over_directions_N_per_m": 2.7, "outer_atoms_move_out_from_slab_middle_A": {"O": -0.25}}, "ground_state": {"method": "r²SCAN", "program": "dft", "energy_above_hull_meV_per_atom": 18, "magnetic_order": "none"}, "notes_on_the_results": {"notes": ["The remaining notes are on the crystal's structure and ground state.", "The crystal lies 18 meV per atom above another structure of this formula, one built by analogy with a form of HfP₂O₇, in space group P2_1/c."]}, "run_times": {"this_property": ["The learned potential PET-OMat, first guess at the structure, which DFT may not use (40 atoms): 8 s on 4 vCPUs (AMD EPYC).", "The learned potential PET-OMat, screening and relaxations of candidate slabs, 2 runs: 18 min (at most 200 atoms, 2 faces) and 19 min (at most 128 atoms, 6 faces) on 16 vCPUs (AMD EPYC).", "r²SCAN relaxation in a fixed cell, 2 runs (4 k-points, cell with vacuum): 43 s (80 atoms, 8 steps) and 83 s (120 atoms, 9 steps) on 16 vCPUs (AMD EPYC).", "r²SCAN single point, 3 runs (cell with vacuum): from 18 s (80 atoms, 4 k-points) to 47 s (120 atoms, 9 k-points) on 16 vCPUs (AMD EPYC), summing to 94 s.", "r²SCAN single point (40 atoms, 3×3×3 k-mesh): 14 s on 4 vCPUs (AMD EPYC).", "r²SCAN single point with band energies (120 atoms, 9 k-points, bands at 16 k-points, cell with vacuum): 2.3 min on 16 vCPUs (AMD EPYC).", "r²SCAN single point with band energies (40 atoms, 3×3×3 k-mesh, bands at 1 k-point): 10 s on 4 vCPUs (AMD EPYC).", "HSE06 single point with band energies (40 atoms, 3×3×3 k-mesh, bands at 2 k-points): 50 s on 16 vCPUs (AMD EPYC).", "HSE06 single point (80 atoms, 4 k-points, cell with vacuum): 90 s on 16 vCPUs (AMD EPYC).", "Together these used 12 vCPU-hours."]}}